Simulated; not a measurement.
{"formula": "Hf4Fe3Pd", "space_group": "Pmmm", "property": "electric field gradients and quadrupole couplings", "method": {"name": "r²SCAN", "program": "our DFT code", "known_error": "In our tests on 74 crystals, none a known magnet or with a U, 83 quadrupole couplings lay typically 10% from the measured ones, but small ones can be far off, and in four salts with nearly degenerate d orbitals Fe's Mössbauer splittings were mostly 1.6 to 3 times too large."}, "notes": ["The gradients are for atoms at rest. Vzz is the tensor's principal value of largest size. A coupling is the size of eQVzz/h, for the isotope's tabulated quadrupole moment Q (Stone, IAEA, INDC(NDS)-0833, 2021). A site's number counts its element's sites in the structure's order.", "Spin–orbit coupling is left out, which can move the gradients at and beside Hf. In our tests it moved some heavy elements' by next to nothing, and Bi's in Bi₂Se₃ by over half.", "The gradient at Pd is what is left of large parts that cancel. In our repeats of gradients over 0.3 × 10²¹ V/m² that passed our other checks, our DFT code's and VASP's sizes differed by over a quarter at 3 of 36 sites of Pd and 12 of 55 of Pt.", "The gradients are those of the magnetic state, whose order, uneven filling of the orbitals or slight distortion can give a site a gradient or an asymmetry that the structure's symmetry forbids. Where it makes a site's atoms differ, the largest is given. An NQR line leaves out the hyperfine field of that order, which would split it.", "The remaining notes are on the crystal's structure and ground state.", "r²SCAN puts the magnetic metals Cr, Fe and Co too low in energy beside many of their compounds, so one that has been made can seem unstable, most of all where that element is among its competing phases.", "r²SCAN can give a metal moments that are too large, or that the real one lacks, and can choose the wrong order."], "caution": "Some of these results are doubtful; see the notes after them.", "values": {"sites": {"Hf1": {"Vzz_1e21_V_per_m2": -4.49, "asymmetry": 0.19, "Vzz_axis": "along b", "isotope": "177Hf", "quadrupole_coupling_size_MHz": 366, "highest_NQR_line_MHz": 78.1}, "Hf2": {"Vzz_1e21_V_per_m2": 7.65, "asymmetry": 0.07, "Vzz_axis": "along b", "isotope": "177Hf", "quadrupole_coupling_size_MHz": 623, "highest_NQR_line_MHz": 134}, "Hf3": {"Vzz_1e21_V_per_m2": 3.47, "asymmetry": 0.41, "Vzz_axis": "along c", "isotope": "177Hf", "quadrupole_coupling_size_MHz": 282, "highest_NQR_line_MHz": 59.5}, "Fe1": {"Vzz_1e21_V_per_m2": 0.53, "asymmetry": 0.32}, "Fe2": {"Vzz_1e21_V_per_m2": -1.29, "asymmetry": 0.02}, "Pd": {"Vzz_1e21_V_per_m2": 5.66, "asymmetry": 0.13, "isotope": "105Pd", "quadrupole_coupling_size_MHz": 90.3, "highest_NQR_line_MHz": 27.0}}}, "structure": {"cell": {"a": 3.201, "b": 4.558, "c": 8.972}, "sites": [["Hf", "1a", 0, 0, 0], ["Hf", "1c", 0, 0, 0.5], ["Hf", "2r", 0, 0.5, 0.2365], ["Fe", "1f", 0.5, 0.5, 0], ["Fe", "2s", 0.5, 0, 0.2524], ["Pd", "1h", 0.5, 0.5, 0.5]], "relaxed_in": "r²SCAN", "starting_structure": "a calculated one from the Alexandria database"}, "ground_state": {"method": "r²SCAN", "program": "our DFT code", "energy_above_hull_meV_per_atom": 88, "magnetic_order": "ferromagnetic"}, "notes_on_the_results": {"notes": ["At Fe1, Fe2 and Pd, a coarser mesh of k-points may change the gradient by up to a quarter, or by 0.04 × 10²¹ V/m² where it is small."]}, "run_times": {"this_property": ["Our DFT code, r²SCAN single point with electric field gradients, 2 runs (8 atoms, spin-polarised): 3.0 min (1,400 k-points) and 7.5 min (2,964 k-points) on 16 vCPUs (Intel Xeon)."]}}